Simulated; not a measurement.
{"material": "amorphous SiO₂/largely crystalline HfO₂ with an oxide layer of 75% Mg and 25% Zr", "family": "dipole layers between amorphous silica and largely crystalline hafnia", "design": {"dopant": "Zr", "codopant": "Mg", "share": 75}, "added_cations_1e14_per_cm2": {"Mg": 5.44, "Zr": 1.81}, "method": "Learned potentials made this structure. NEP89 quenched the two films, and PET-MAD relaxed them, and then, with every mass set to 25 u, melted the middle of the stack at 5000 K, held it at 3200 K for 4.5 ps, cooled it to 1400 K in 9 ps and then to 100 K, and relaxed it. r²SCAN in our DFT code at 500 eV (PAW, Γ point, dipole correction) then relaxed it for up to 12 steps, towards 0.12 eV/Å. Atoms tagged 0 stayed where the potentials put them, and those tagged 2 moved as one body. The undoped stacks' and crystalline oxides' values were calculated beforehand in our DFT code, with the same PAW files. A threshold shift is the vacuum step of a blank, which is the same stack with a layer of HfO₂, less this stack's.", "check_against_measurements": {"summary": "This method missed its check against measured shifts twice. At first, against the stack with no layer, only three of La, Al, Y, Mg and Sc had the right sign, where four were asked. The blank was brought in after that, and Ti, Ta, Sr and three lanthanides were tried, the last with Y standing in for them in the melt. Differences between layers were then 0.32 V off (root mean square), where 0.25 was allowed and predicting no change gives 0.44. Against the blank, ten of the 11 shifts were too negative, and two of the three measured as positive weren't reproduced. The most negative shift was about twice the largest reported for it, and for the four new elements with negative measured shifts, differences were no better than predicting none. So the check supports a large change's direction, and not its size. Most measured doses are unknown, and two values are inferred from abstracts. The other elements, and the gap, thickness and energy, are unchecked.", "properties": {"threshold shift": {"bar": "missed, with differences between layers 0.32 V off, where 0.25 was allowed and predicting no change gives 0.44, and two of three measured positive shifts not reproduced", "least_change_taken_as_resolved": "0.75 V"}}}, "limits": "There is no silicon channel, gate metal or fixed charge, and the layer was put at the interface by hand. The potentials have no explicit long-range electrostatics. PET-MAD's energies favour large dipoles more than r²SCAN's do, so it probably exaggerates differences between layers. The slab's free faces can set its gap. The melt's height is fixed by an assumed volume for each oxide, which the added thickness mostly repeats.", "zero_of_the_shifts": "The blank only adds HfO₂ to HfO₂, which should shift nothing, yet its vacuum step lies 0.26 ± 0.05 V from that of the stack with no layer, for an unknown cause. So the zero of these shifts is unsure by about that much, and those from the blank were mostly more negative than the measured ones. This layer's mean shift is negative from the blank and positive from the stack with no layer, so the calculation doesn't show which way it moves a threshold.", "cells": 128, "threshold_shift_V": {"mean": -0.155, "standard_error": 0.074}, "added_thickness_angstrom": {"mean": 1.751, "standard_error": 0.024}, "slab_gap_r2SCAN_plus_HSE06_opening_eV": {"mean": 4.912, "standard_error": 0.048}, "energy_per_cation_from_crystalline_oxide_eV": {"mean": 0.14, "standard_error": 0.028}, "single_cells_shifts_V": [0.92, -0.7, 0.86, -1.11, -0.61, -1.28, 0.04, -0.08, -0.77, -1.5, -0.27, 1.77, -0.36, -0.8, 0.27, -0.41, 0.04, 0.29, 0.12, 0.02, -1.41, -1.27, -1.75, 0.12, 0.17, 1.06, -0.88, -0.81, -1.26, 0.79, -0.84, -1.19, -0.89, -0.65, -0.19, -0.36, 0.12, -1.11, 1.15, -0.15, 0.89, 0.58, -0.73, -0.39, 0.89, 0.93, 0.03, 0.17, -1.24, 0.91, 1.22, 0.68, -0.05, 1.97, -1.12, -0.78, -0.48, -0.51, 0.65, -0.19, -0.47, 0.88, 0.12, -0.43, -0.43, 0.5, -0.62, -0.03, 0.43, 0.18, 0.5, -0.51, 0.9, -0.42, -0.34, -1.55, 0.26, 0.63, -0.35, -1.11, -1.11, 1.08, -0.09, -0.74, -0.25, -0.21, -0.9, 0.71, -2.26, 0.74, 0.55, 0.2, 0.75, 0.8, -0.84, -0.51, -1.09, 0.96, -0.9, -0.45, -0.24, 0.06, -0.64, -0.77, 0.14, -0.99, -1.24, 0.5, -0.03, -0.1, 0.55, -0.69, -0.95, 0.23, -0.97, 1.06, 0.62, -0.75, -1.47, -1.31, 0.12, 0.23, 1.37, 0.17, -2.54, 0.68, 1.46, 0.56], "report": "Means over 128 cells, each ± its standard error. Learned potentials melted, quenched and relaxed them, and r²SCAN relaxed their middles further.\nThreshold shift from the blank: −0.15 ± 0.07 V. Single cells scatter by 0.84 V, with quartiles of −0.77, −0.17 and +0.51 V.\nThat is a dipole of −0.06 ± 0.03 D for each added cation, counted positive where the hafnia's side is positive.\nFrom the stack with no layer, the shift would be +0.11 ± 0.08 V. The check against measurements didn't settle which zero is better. Of its oxygens, 55% also bind Si and 54% Hf. Its depths have a standard deviation of 2.1 Å.\nZr: effective coordination number 5.0, with Zr–O bonds of 2.07 Å. Of its oxygens, 41% also bind Si and 59% Hf. Its depths have a standard deviation of 1.4 Å.\nAgainst the stack with no layer, Si–O–Si bridges change by −3.4 ± 0.2 a cell, and oxygens on just one Si by +6.9 ± 0.4. Against the blank, whose HfO₂ itself opens about two bridges, they change by −1.4 ± 0.2 and +2.8 ± 0.4.\nThickness added to the stack with no layer: +1.75 ± 0.02 Å. The melt was held 1.81 Å taller, by an assumed 24.9 Å³ for each added cation with its oxygen, so this thickness mostly repeats an input.\nGap of the whole slab: 4.91 ± 0.05 eV, against 5.09 in the blank. It is r²SCAN's mean of 3.82 eV, plus the 1.09 eV that HSE06 adds in 4 of the cells.\nIn r²SCAN the highest filled state lies 95% on O, with 26% in the two unmelted outer layers. In r²SCAN the lowest empty state lies 43% on O, 40% on Hf, 11% on Zr, with 53% in the two unmelted outer layers. A state's shares are as our DFT code divides it among the atoms, and another division would give other shares.\nEnergy to take in a cation from MgO (space group 225, relaxed in r²SCAN in VASP) and ZrO₂ (space group 14, relaxed in r²SCAN in VASP): +0.14 ± 0.03 eV. It includes what the fast quench leaves in the glass.\nr²SCAN's root mean square force on the melted atoms was 0.18 eV/Å before it relaxed them. The largest force left in a cell has a median of 0.10 eV/Å, and is at most 1.22.", "run_times": ["melt and quench of 2 cells with the learned potential PET-MAD, 64 runs (162 atoms): 2,016 to 4,498 s each on 4 vCPUs (AMD EPYC, Intel Xeon).", "r²SCAN relaxation in our DFT code, 128 runs (162 atoms): 100 to 1,011 s each on 16 vCPUs (AMD EPYC, Intel Xeon).", "HSE06 single point in our DFT code, 4 runs (162 atoms): 415 to 846 s each on 16 vCPUs (AMD EPYC, Intel Xeon)."]}